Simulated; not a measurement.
{"formula": "Sc2Zr", "space_group": "C2/c", "property": "magnetic ground state among collinear orders", "method": {"name": "r²SCAN", "program": "dft", "known_error": "On metals with no moment on V to Ni or in an f shell in our tests, it told rightly whether a magnet has a net moment or is an antiferromagnet in 4 of 7, gave moments to 7 of 18 that have no magnetic order, and made weak magnets' moments several times too large. Its competing phases and elements may have used any of our builds. Put on one zero, their energies agreed within 0.13 meV per atom in nine of ten, but about one magnetic run in fifty ended in another state."}, "notes": ["The moments are spins alone, and a site's is that within a sphere whose radius is about 0.4 of its atom's shortest bond."], "caution": "Some of these results are doubtful; see the notes after them.", "values": {"magnetic_order": "antiferromagnetic", "kind_of_order_is_decided_in_this_method": false, "net_moment_μB_per_formula_unit": 0.0, "site_moments_μB": {"Sc": [0.03, -0.03], "Zr": [0.28, -0.28]}, "list_of_orders": [{"order": "the ground state's order (spins opposed in all of the Zr–Zr pairs at 3.15 Å and all at 4.64 Å)", "energy_meV_per_magnetic_atom": -4.9}, {"order": "spins opposed in all of the Zr–Zr pairs at 3.15 Å and none at 4.64 Å", "energy_meV_per_magnetic_atom": -3.6}, {"order": "parallel spins (0.1 μB on Zr)", "energy_meV_per_magnetic_atom": -2.8}, {"order": "no moments", "energy_meV_per_magnetic_atom": 0}]}, "structure": {"cell": {"a": 9.873, "b": 5.731, "c": 6.059, "beta": 122.26}, "sites": [["Sc", "8f", 0.1657, 0.0869, 0.2383], ["Zr", "4e", 0, 0.5766, 0.25]], "relaxed_in": "r²SCAN", "starting_structure": "a calculated one from the Open Quantum Materials Database"}, "ground_state": {"method": "r²SCAN", "program": "dft", "energy_above_hull_meV_per_atom": 18}, "notes_on_the_results": {"notes": ["By their coarse meshes of k-points, the list's energies can be several meV off.", "Another structure of this formula, one from the Materials Project in space group C2/m, lies 13 meV per atom below the crystal.", "The magnetic order is undecided, since the lowest states are too close to rank with confidence. One of them has a net moment of 0.4 μB per formula unit, and the values are for another. Spins are opposed in all of the Zr–Zr pairs at 3.15 Å. The spins form alternating (001) layers, 2.6 Å apart. DFT often gives a metal weak moments that the real one lacks, so this one's may not be real.", "This is the lowest state found from nine collinear starts. The list's distances and energies, per Zr, are from rougher runs with fewer k-points, on the structure relaxed from parallel spins. With the two compared states relaxed and with the full k-points, this state lies 3.5 meV per Zr below parallel spins."]}}